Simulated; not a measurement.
{"formula": "Y6Zn23", "space_group": "Fm-3m", "property": "Raman spectrum", "method": {"name": "harmonic modes at Γ, from force constants by perturbation theory in r²SCAN", "program": "The DFT code, with our own scripts for the modes and their symmetries", "known_error": "In our tests on 8 metals, half of 23 measured Raman lines were met within 2.1%, but three were 13 to 15% off."}, "notes": ["The lines' areas aren't calculated.", "The k-points can move a metal's low modes far: in our tests a denser mesh raised one by half in one metal, and made a large imaginary one real in another."], "caution": "Some of these results are doubtful; see the notes after them.", "structure": {"cell": {"a": 12.565}, "sites": [["Y", "24e", 0.2915, 0, 0], ["Zn", "4a", 0, 0, 0], ["Zn", "24d", 0, 0.25, 0.25], ["Zn", "32f", 0.1239, 0.1239, 0.1239], ["Zn", "32f", 0.3277, 0.3277, 0.3277]], "relaxed_in": "r²SCAN", "starting_structure": "a calculated one from the Materials Project"}, "values": {"lines_allowed_by_symmetry": 11, "strongest_line_cm-1": null, "strongest_line_percent_of_area": null, "strongest_line_efficiency_1e-9_per_cm_per_sr": null, "total_efficiency_1e-9_per_cm_per_sr": null, "lines": [{"frequency_cm-1": 61, "symmetry": "Eg", "kinetic_energy_and_motion": "Y 60%, Zn 40%"}, {"frequency_cm-1": 97, "symmetry": "T2g", "kinetic_energy_and_motion": "Zn 84%, Y 16%"}, {"frequency_cm-1": 113, "symmetry": "T2g", "kinetic_energy_and_motion": "Zn 94%"}, {"frequency_cm-1": 116, "symmetry": "A1g", "kinetic_energy_and_motion": "Zn 63%, Y 37%"}, {"frequency_cm-1": 131, "symmetry": "T2g", "kinetic_energy_and_motion": "Zn 93%"}, {"frequency_cm-1": 146, "symmetry": "A1g", "kinetic_energy_and_motion": "Y 58%, Zn 42%"}, {"frequency_cm-1": 153, "symmetry": "Eg", "kinetic_energy_and_motion": "Zn 63%, Y 37%"}, {"frequency_cm-1": 167, "symmetry": "T2g", "kinetic_energy_and_motion": "Y 56%, Zn 44%"}, {"frequency_cm-1": 174, "symmetry": "A1g", "kinetic_energy_and_motion": "Zn 94%"}, {"frequency_cm-1": 181, "symmetry": "Eg", "kinetic_energy_and_motion": "Zn 97%"}, {"frequency_cm-1": 184, "symmetry": "T2g", "kinetic_energy_and_motion": "Zn 85%"}], "optical_modes_by_where_symmetry_allows_them": {"Raman": "3A1g + 3Eg + 5T2g", "infrared": "9T1u", "neither Raman nor infrared": "3A2u + 3Eu + 3T1g + 5T2u"}}, "ground_state": {"method": "r²SCAN", "program": "dft", "energy_above_hull_meV_per_atom": 19, "magnetic_order": "none"}, "notes_on_the_results": {"notes": ["In r²SCAN the crystal has no gap, so any laser would be in resonance.", "A separate calculation of its harmonic spectrum, by frozen waves, found no imaginary mode at its own wavevectors."]}, "run_times": {"this_property": ["r²SCAN DFPT Γ-point phonons with their ground state (29 atoms, 6×6×6 k-mesh): 1.8 h on 16 vCPUs (AMD EPYC)."]}}